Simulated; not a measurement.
{"formula": "YbNiCu4", "space_group": "F-43m", "property": "orbital make-up of the electronic states", "method": {"name": "r²SCAN, with Löwdin's projections of the states", "program": "our DFT code", "known_error": "In our tests on 61 crystals, our DFT code and VASP agreed within 0.05 eV on a centre and 1 point on a share nine times in ten, but another choice of orbitals often changes a share by 10 to 60% of itself, and typically moves a centre by 0.1 eV, or by 0.3 for an early metal's d and 0.7 for a metal's p."}, "notes": ["Our DFT code projects the states on free atoms' orbitals, made orthogonal by Löwdin's method, and our own script averages over energy, so counts and shares are approximate.", "A shell's centre is the mean energy of the middle 80% of its filled states, over all its element's atoms, and its marks are the means around their 10% and 90% points. Its count includes its share of the bonds, so a formally empty shell has one too.", "Energies are from the Fermi level, and states are counted down to −12 eV, or −17 for Yb 5d. A shell may have gaps between its marks, so its centre is a mean and needn't be a level. Weight in a distant band can pull a mark far out, and the centre too.", "Densities of states are of both spins, and are converged to about 5%, except beside narrow peaks and in dips. Those at the Fermi level are averaged over about 0.1 eV, so beside a steep edge they take in its tail.", "The rest of the states lies in shells that aren't named, such as most elements' outer s, or in no orbital, as between the atoms. Most metals' empty p shells aren't projected on, so their neighbours' counts and shares take in part of that weight.", "The d shell of Yb is wide enough to take in part of the neighbours' states, so its weight in the filled states and at the Fermi level can be too high.", "These states are calculated without spin–orbit coupling, which would split Yb 4f.", "The remaining notes are on the crystal's structure and ground state.", "A real form can lie above another if it is made at high pressure or temperature. DFT can also misrank two forms, as r²SCAN puts rutile above anatase, and hcp Co above bcc.", "r²SCAN binds trivalent Yb too weakly, by about 0.6 eV for each Yb atom beyond its usual error, and divalent YbCl₂ by 0.4, in our tests against measurement. It also puts Yb's filled 4f levels too high, which narrows the gap of a compound of divalent Yb or closes it."], "caution": "The crystal's structure or ground state is in some doubt; see the notes after the results.", "structure": {"cell": {"a": 6.901}, "sites": [["Yb", "4a", 0, 0, 0], ["Ni", "4c", 0.25, 0.25, 0.25], ["Cu", "16e", 0.6239, 0.6239, 0.6239]], "relaxed_in": "r²SCAN", "starting_structure": "a calculated one from the Materials Project"}, "values": {"filled_shells": {"Yb 5d": {"electrons_per_atom": 2.5, "centre_eV": -3.29, "lower_mark_eV": -6.0, "upper_mark_eV": -0.7}, "Yb 4f": {"electrons_per_atom": 13.7, "centre_eV": -0.32, "lower_mark_eV": -0.5, "upper_mark_eV": -0.2}, "Ni 3d": {"electrons_per_atom": 9.0, "centre_eV": -0.98, "lower_mark_eV": -2.2, "upper_mark_eV": -0.4}, "Cu 3d": {"electrons_per_atom": 9.7, "centre_eV": -3.27, "lower_mark_eV": -4.5, "upper_mark_eV": -2.0}}, "states_at_the_fermi_level_per_eV_per_atom": 0.58, "mean_states_per_eV_per_atom_in_ranges_from_the_fermi_level": {"−1.5 to 0 eV": 2.72, "−0.3 to 0 eV": 3.33, "0 to 0.3 eV": 0.61, "0 to 1.5 eV": 0.43}, "shares_at_the_fermi_level_percent": {"Yb 4f": 34, "Ni 3d": 22, "Yb 5d": 14, "Cu 3d": 9, "the rest": 22}, "states_at_the_fermi_level_per_eV_per_atom_of_its_element": {"Yb 5d": 0.48, "Yb 4f": 1.18, "Ni 3d": 0.76, "Cu 3d": 0.078}}, "ground_state": {"method": "r²SCAN", "program": "our DFT code", "energy_above_hull_meV_per_atom": 108, "magnetic_order": "none"}, "notes_on_the_results": {"notes": ["Within 1.5 eV of the Fermi level the density of states, per eV and atom and averaged over about 0.1 eV, is highest (10.17) at −0.30 eV. It stays above half of that from −0.42 to −0.23 eV. Within 1.5 eV of the Fermi level it is lowest (0.099) at the upper end of that range.", "The remaining notes are on the crystal's structure and ground state.", "Another structure of this formula, one built by analogy with a form of HoNiCu₄, in space group P-6m2, lies 108 meV per atom below the crystal.", "Spin–orbit coupling takes the ground state's density of states at the Fermi level from 0.58 to 1.12 per eV per atom. So large a change may come from a sharp peak, and is then unreliable."]}, "run_times": {"this_property": ["Our DFT code, r²SCAN single point with density of states (6 atoms, 9×9×9 k-mesh, 17×17×17 k-mesh for the density of states): 44 s on 4 vCPUs (AMD EPYC)."]}}